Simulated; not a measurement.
{"formula": "La2Au3Ge5", "space_group": "Ibam", "property": "plasma frequency and Fermi velocity", "method": {"name": "r²SCAN", "program": "The DFT code and BoltzTraP2 26.3.1", "known_error": "In our tests on 28 metals, its plasma frequencies missed the measured ones by 13% in the median and were mostly too high, most of all in the magnets Fe and FeSn, at 1.7 and 2.6 times the measured."}, "notes": ["BoltzTraP2 interpolated the bands from 698 irreducible k-points. The sums over the Fermi surface are at 300 K, without spin–orbit coupling. The plasma frequency is Drude's, unscreened. All electrons are taken to have one mean free path λ, which isn't calculated. Correlations that make electrons heavier are left out."], "values": {"plasma_frequency_eV": 4.24, "rms_fermi_velocity_1e5_m_per_s": 7.16, "resistivity_times_mean_free_path_1e-16_ohm_m2": 20.9, "lowest_plasma_frequency_eV": 2.8, "highest_plasma_frequency_eV": 5.14, "resistivity_times_mean_free_path_along_best_axis_1e-16_ohm_m2": 14.0, "resistivity_times_mean_free_path_along_worst_axis_1e-16_ohm_m2": 46.6}, "structure": {"cell": {"a": 10.143, "b": 12.779, "c": 6.561}, "sites": [["La", "8j", 0.2407, 0.3786, 0], ["Au", "4a", 0, 0, 0.25], ["Au", "8j", 0.1196, 0.6325, 0], ["Ge", "4b", 0.5, 0, 0.25], ["Ge", "8g", 0, 0.2389, 0.25], ["Ge", "8j", 0.1347, 0.1182, 0]], "relaxed_in": "r²SCAN", "starting_structure": "a calculated one from the Alexandria database"}, "ground_state": {"method": "r²SCAN", "program": "dft", "energy_above_hull_meV_per_atom": 66, "magnetic_order": "none"}, "notes_on_the_results": {"notes": ["The plasma frequency is 5.14 eV along c, 4.43 along b and 2.80 along a, with a root mean square of 4.24. On their own k-mesh, these sums have 0.29 states per eV and atom at the Fermi level.", "The resistivity times λ is 14.0 × 10⁻¹⁶ Ω m² along c, 19.8 along b and 46.6 along a, with a harmonic mean of 20.9."]}, "run_times": {"this_property": ["r²SCAN single point with band energies, 7 runs (20 atoms, 96 k-points): from 23 s (bands at 38 k-points) to 4.9 min (bands at 320 k-points) on 16 vCPUs (Intel Xeon), summing to 15 min.", "BoltzTraP2, band interpolation and Boltzmann transport, 4 runs (20 atoms): from 4 s (6 bands, 38 irreducible k-points) to 6 s (7 bands, 698 irreducible k-points) on 4 vCPUs (Intel Xeon), summing to 20 s.", "Together these used 3.9 vCPU-hours."]}}